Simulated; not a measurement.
{"formula": "AgCuPd2F8", "space_group": "C2/m", "property": "orbital make-up of the electronic states", "method": {"name": "r²SCAN+U (U = 3 eV on Cu), with Löwdin's projections of the states", "program": "our DFT code", "known_error": "In our tests on eleven compounds of Cr to Ni, VASP's U, which acts on other orbitals than our DFT code's, gave the d states 1 to 9 points more of the valence edge, in one made the lowest empty state another band's, and moved the d states' centre up by up to 0.4 eV and the anion's p down by up to 0.6 in the five where those were compared, while another choice of orbitals often changes a share by 10 to 60% of itself."}, "notes": ["Our DFT code projects the states on free atoms' orbitals, made orthogonal by Löwdin's method, and our own script averages over energy, so counts and shares are approximate.", "A shell's centre is the mean energy of the middle 80% of its filled states, over all its element's atoms, and its marks are the means around their 10% and 90% points. Its count includes its share of the bonds, so a formally empty shell has one too.", "What a shell has below the lowest energy that is counted, as in the 2s bands of N, O and F, is left out, so its count can be short.", "Energies are from the Fermi level, and states are counted down to −12 eV. A shell may have gaps between its marks, so its centre is a mean and needn't be a level. Weight in a distant band can pull a mark far out, and the centre too.", "The U lowers the filled states of the shell that it acts on and raises the empty ones, so these figures depend on its size.", "Densities of states are of both spins, and are converged to about 5%, except beside narrow peaks and in dips. Those at the Fermi level are averaged over about 0.1 eV, so beside a steep edge they take in its tail.", "The rest of the states lies in shells that aren't named, such as most elements' outer s, or in no orbital, as between the atoms. Most metals' empty p shells aren't projected on, so their neighbours' counts and shares take in part of that weight.", "The remaining notes are on the crystal's structure and ground state.", "r²SCAN+U can choose the wrong magnetic order, or give one to a crystal that really has none."], "caution": "The crystal's structure or ground state is in some doubt; see the notes after the results.", "structure": {"cell": {"a": 6.843, "b": 6.615, "c": 7.22, "beta": 95.49}, "sites": [["Ag", "2a", 0, 0, 0], ["Cu", "2c", 0, 0, 0.5], ["Pd", "4i", 0.4836, 0, 0.7369], ["F", "4i", 0.2784, 0, 0.5193], ["F", "4i", 0.3242, 0, 0.0442], ["F", "8j", 0.0077, 0.2018, 0.2747]], "relaxed_in": "r²SCAN+U (U = 3 eV on Cu)", "starting_structure": "a calculated one from the Alexandria database"}, "values": {"filled_shells": {"Ag 4d": {"electrons_per_atom": 9.7, "centre_eV": -1.58, "lower_mark_eV": -3.7, "upper_mark_eV": -0.5}, "Cu 3d": {"electrons_per_atom": 9.1, "centre_eV": -4.47, "lower_mark_eV": -6.7, "upper_mark_eV": -2.7}, "Pd 4d": {"electrons_per_atom": 8.2, "centre_eV": -2.24, "lower_mark_eV": -6.2, "upper_mark_eV": -0.7}, "F 2p": {"electrons_per_atom": 5.6, "centre_eV": -4.77, "lower_mark_eV": -6.6, "upper_mark_eV": -2.3}}, "states_at_the_fermi_level_per_eV_per_atom": 0.48, "mean_states_per_eV_per_atom_in_ranges_from_the_fermi_level": {"−1.5 to 0 eV": 0.86, "−0.3 to 0 eV": 0.27, "0 to 0.3 eV": 0.28, "0 to 1.5 eV": 0.22}, "shares_at_the_fermi_level_percent": {"Pd 4d": 55, "F 2p": 23, "Ag 4d": 17, "the rest": 5}, "states_at_the_fermi_level_per_eV_per_atom_of_its_element": {"Ag 4d": 0.95, "Cu 3d": 0.015, "Pd 4d": 1.58, "F 2p": 0.16}}, "ground_state": {"method": "r²SCAN+U", "program": "our DFT code", "energy_above_hull_meV_per_atom": 72, "magnetic_order": "ferrimagnetic", "kind_of_order_is_decided_in_this_method": false}, "notes_on_the_results": {"notes": ["Within 1.5 eV of the Fermi level the density of states, per eV and atom and averaged over about 0.1 eV, is highest (2.00) at −1.15 eV. It stays above half of that from −1.88 to −1.02 eV, which reaches beyond those 1.5 eV. Unaveraged, it is under 0.002, as in a gap or a very light band, from about +0.17 to +0.42 eV.", "The remaining notes are on the crystal's structure and ground state.", "The magnetic order is undecided, since the lowest states are too close to rank with confidence.", "The electrons with a U may settle in several states, and this is the lowest that a search found in this cell.", "The crystal comes out as a metal with its U, which suits insulators: a U favours moments, and an order of charges or orbitals that would open a gap can be missed."]}, "run_times": {"this_property": ["Our DFT code, r²SCAN+U single point with density of states (12 atoms, 320 k-points, 1,764-point k-mesh for the density of states, spin-polarised): 80 s on 16 vCPUs (AMD EPYC)."]}}